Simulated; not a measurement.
{"formula": "Ag2Bi", "space_group": "Fd-3m", "property": "relaxed structure and formation energy", "method": {"name": "r²SCAN", "program": "dft", "known_error": "On compounds other than oxides and halides in our tests, it missed measured formation enthalpies by 0.06 eV per atom and volumes by 1.6% on average. Its competing phases and elements may have used any of our builds. Put on one zero, their energies agreed within 0.13 meV per atom in nine of ten, but about one magnetic run in fifty ended in another state."}, "notes": ["A learned potential took the relaxation's first steps, and DFT finished it. No distortion of lower symmetry was looked for, except any that an order of spins or orbitals brings, so the crystal may be unstable against one.", "The hull is built from a list of measured and predicted phases of these elements, in the same method. Most of those were relaxed by a learned potential and then loosely by DFT, which in a few left the potential's cell as it was.", "In our tests the cohesive energies of 22 transition metals missed by 0.4 eV per atom on average, and a compound carries its elements' errors in proportion.", "Without spin–orbit coupling, which lowers free atoms of Tl, Pb, Bi and Po, the cohesive energy is too high.", "The states at the Fermi level are averaged over about 0.1 eV.", "The formation energy is relative to fcc Ag and rhombohedral Bi.", "Our list of phases has no other structure of this formula, so none was compared."], "structure": {"origin_choice": 2, "cell": {"a": 8.041}, "sites": [["Ag", "16c", 0, 0, 0], ["Bi", "8b", 0.375, 0.375, 0.375]], "relaxed_in": "r²SCAN", "before_relaxation": {"source": "a calculated one from the Alexandria database", "space_group": "Fd-3m", "origin_choice": 2, "cell": {"a": 8.115}, "sites": [["Ag", "16c", 0, 0, 0], ["Bi", "8b", 0.375, 0.375, 0.375]]}}, "values": {"formation_energy_eV_per_atom": 0.105, "energy_above_hull_meV_per_atom": 105, "cohesive_energy_eV_per_atom": 2.57, "band_gap_eV": 0.0, "states_at_fermi_level_per_eV_per_atom": 0.29, "unenhanced_sommerfeld_coefficient_mJ_per_K2_per_mol_of_atoms": 0.68, "density_g_per_cm3": 10.85, "volume_Å3_per_atom": 21.67, "magnetic_order": "none", "formation_energy_with_spin_orbit_eV_per_atom": 0.133, "band_gap_with_spin_orbit_eV": 0.0, "states_at_fermi_level_with_spin_orbit_per_eV_per_atom": 0.37, "dimensions_of_bonding": 3, "is_polar": false, "nearest_neighbours_Å": {"Ag–Ag": 2.84, "Ag–Bi": 3.33}, "neighbours": {"Ag": "6 Ag at 2.84 Å and 6 Bi at 3.33 Å [icosahedron]", "Bi": "12 Ag at 3.33 Å and 4 Bi at 3.48 Å"}, "lowest_mixture_of_other_formulas": [{"formula": "Ag", "share_of_atoms": 0.667}, {"formula": "Bi", "share_of_atoms": 0.333}], "energy_above_that_mixture_meV_per_atom": 105}, "notes_on_the_results": {"notes": ["The values with spin–orbit coupling rest on a further run, with no atom moved. All the others leave it out. In our tests on four compounds of Pb, formation energies lay 0.12 eV per atom below measured enthalpies on average without the coupling, and 0.03 below with it. The coupling's change in the states at the Fermi level is only rough, above all near a band's edge, since its tetrahedra aren't corrected for the bands' curvature.", "The relaxed crystal is itself among the listed phases, one built by analogy with a form of Au₂Bi.", "No lower state came from starting with parallel or opposed spins."]}, "run_times": {"relaxation_and_ground_state": ["The learned potential PET-MAD, first guess at the structure, which DFT may not use (6 atoms): 15 s on 4 vCPUs (AMD EPYC).", "r²SCAN single point, 10 runs: from 4 s (6 atoms, 6×6×6 k-mesh, spin-polarised, light settings) to 26 s (12 atoms, 108 k-points, spin-polarised, light settings) on 4 vCPUs, summing to 1.7 min.", "r²SCAN relaxation (6 atoms, 7×7×7 k-mesh, 4 steps): 10 s on 4 vCPUs (Intel Xeon).", "r²SCAN single point with band energies (6 atoms, 7×7×7 k-mesh, bands at 72 k-points): 11 s on 4 vCPUs (AMD EPYC).", "r²SCAN single point with density of states (6 atoms, 5×5×5 k-mesh, 10×10×10 k-mesh for the density of states): 12 s on 4 vCPUs (Intel Xeon).", "r²SCAN+SOC single point with density of states (6 atoms, 5×5×5 k-mesh, 10×10×10 k-mesh for the density of states): 10 s on 16 vCPUs (AMD EPYC).", "Together these used 13 vCPU-minutes."]}}